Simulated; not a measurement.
{"formula": "Mg6Au5Ge", "space_group": "Cmmm", "property": "optical response and colour of a metal", "method": {"name": "r²SCAN", "program": "dft", "known_error": "In our tests on 21 metals, its reflectance near 633 nm missed the measured one by 4 percentage points in the median, but by 19 to 28 in copper, TiN and AuAl₂, and in an earlier test by 38 in VN."}, "notes": ["The spectrum is that of independent particles, without local fields or spin–orbit coupling. The free electrons' damping isn't calculated, but taken as 0.1 eV. The transitions between bands are smeared by 0.1 eV, and their lifetimes, which would smooth peaks and dips, are left out.", "A reflectance is a flat surface's at normal incidence, and the colour is that of its mirror reflection in daylight. They and ε are means over polarisations. The film is free-standing and has that mean ε, and the sunlight is AM1.5G. The sphere is far smaller than the wavelength, and a value for a range is a mean over photon energy.", "r²SCAN puts the filled d bands of Au too high, so any transitions from them begin too low, in a true metal by some tenths of an eV.", "The lowest plasmon is taken as the first energy at which ε₁ rises through zero with an ε₂ under 2, or under 5 if that zero is sharp. The strongest peak of energy loss can lie far higher. Over 8 eV ε₁ often grazes zero, so the plasmon can be many eV wide, and another zero could have counted. Its energy hasn't been tested against measurement."], "values": {"unscreened_plasma_energy_of_free_electrons_eV": 6.8, "least_unscreened_plasma_energy_over_polarisations_eV": 6.41, "polarisation_of_plasmon_and_onset": "none, as they are those of the mean ε", "lowest_plasmon_eV": 10.09, "interband_onset_eV": null, "reflectance_percent": {"450 nm": 86, "550 nm": 86, "633 nm": 86, "650 nm": 87}, "permittivity_at_633_nm": {"ε1": -29, "ε2": 13}, "interband_ε2": {"0.5 eV": 138, "0.75 eV": 83, "1 eV": 52, "1.25 eV": 40, "1.5 eV": 27, "2 eV": 12, "3 eV": 3.1, "5 eV": 3.6}, "plasmonic_quality_−ε1/ε2_at_633_nm": 2.2, "colour_CIELAB": {"L*": 94, "a*": 0, "b*": 0, "C*": 0}, "sunlight_absorbed_by_an_opaque_piece_percent": 14, "daylight_through_a_10_nm_film_percent": 24, "width_of_hyperbolic_range_eV": 0.0, "absorption_of_a_small_sphere_in_water_um2_per_um3": {"400 to 700 nm": 8.1, "700 to 1350 nm": 1.5}, "mean_interband_ε2_from_800_to_2500_nm": 62}, "structure": {"cell": {"a": 4.651, "b": 13.984, "c": 6.53}, "sites": [["Mg", "4k", 0, 0, 0.247], ["Mg", "8n", 0, 0.3314, 0.248], ["Au", "2b", 0.5, 0, 0], ["Au", "4i", 0, 0.1654, 0], ["Au", "4j", 0, 0.1671, 0.5], ["Ge", "2c", 0.5, 0, 0.5]], "relaxed_in": "r²SCAN", "starting_structure": "a calculated one from the Alexandria database"}, "ground_state": {"method": "r²SCAN", "program": "dft", "energy_above_hull_meV_per_atom": 43, "magnetic_order": "none"}, "notes_on_the_results": {"notes": ["The free electrons' plasma energy is 6.80 eV (6.9 along a, 6.4 along b and 7.1 along c). The mean ε₁ first rises through zero at 8.68 eV, but with an ε₂ of 2.1 that is too damped to count as a plasmon. With such a loss a zero counts only if its width is under a fifth of its energy, and this one's width is more than that energy. The lowest zero that is sharp, or has little loss, is the plasmon at 10.09 eV.", "Up to 8 eV, the mean ε₂ of the transitions between bands has a local peak of 3.8 at 5.2 eV. It is already over 1 at 0.3 eV, the lowest energy that is looked at, so no onset is given. A clear window, in which it stays under 1 just above the plasmon, is looked for only where the plasmon lies under 5 eV.", "At 633 nm, depending on the polarisation, it reflects 87% along a, 87% along b and 85% along c, a contrast of 2 points.", "Between 0.5 and 5 eV, a small sphere of it in water absorbs with its most prominent peak at 4.50 eV, where its cross-section for each volume is 152 μm² per μm³ and ε is −2.8 + 2.7i for the polarisation that absorbs most. The sphere's plasmon needs ε₁ near −3.5 and a small ε₂."]}, "run_times": {"this_property": ["r²SCAN single point with independent-particle optics (12 atoms, 320 k-points, 80-point k-mesh for the optics, 150 bands, k·p interpolation between the k-points): 2.0 min on 4 vCPUs (AMD EPYC)."]}}